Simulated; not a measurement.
{"formula": "La3ScS6", "space_group": "Pnnm", "property": "relaxed structure and formation energy", "method": {"name": "r²SCAN", "program": "dft", "known_error": "On compounds other than oxides and halides in our tests, it missed measured formation enthalpies by 0.06 eV per atom and volumes by 1.6% on average. Its competing phases and elements may have used any of our builds. Put on one zero, their energies agreed within 0.13 meV per atom in nine of ten, but about one magnetic run in fifty ended in another state."}, "notes": ["A learned potential took the relaxation's first steps, and DFT finished it. No distortion of lower symmetry was looked for, except any that an order of spins or orbitals brings, so the crystal may be unstable against one.", "The hull is built from a list of measured and predicted phases of these elements, in the same method. Most of those were relaxed by a learned potential and then loosely by DFT, which in a few left the potential's cell as it was.", "In our tests the cohesive energies of 22 transition metals missed by 0.4 eV per atom on average, and a compound carries its elements' errors in proportion.", "A label such as La1 counts that element's sites, in the structure's order.", "The formation energy is relative to double hcp La, hcp Sc (ferromagnetic in r²SCAN, unlike the real metal; the moments lower that metal by about 40 meV per Sc atom) and orthorhombic S₈."], "caution": "Some of these results are doubtful; see the notes after them.", "structure": {"cell": {"a": 14.071, "b": 16.805, "c": 4.009}, "sites": [["La", "4g", 0.2466, 0.1012, 0], ["La", "4g", 0.3177, 0.8511, 0], ["La", "4g", 0.453, 0.2834, 0], ["Sc", "2a", 0, 0, 0], ["Sc", "2c", 0, 0.5, 0], ["S", "4g", 0.1046, 0.2468, 0], ["S", "4g", 0.1221, 0.894, 0], ["S", "4g", 0.1818, 0.4794, 0], ["S", "4g", 0.1851, 0.7111, 0], ["S", "4g", 0.4118, 0.5741, 0], ["S", "4g", 0.4791, 0.1008, 0]], "relaxed_in": "r²SCAN", "before_relaxation": {"source": "a guess, made by putting other elements into another crystal's structure, and relaxing or resizing it with learned potentials", "space_group": "Pnnm", "cell": {"a": 14.064, "b": 16.828, "c": 4.011}, "sites": [["La", "4g", 0.2469, 0.1006, 0], ["La", "4g", 0.3185, 0.851, 0], ["La", "4g", 0.4526, 0.2835, 0], ["Sc", "2a", 0, 0, 0], ["Sc", "2c", 0, 0.5, 0], ["S", "4g", 0.1036, 0.2469, 0], ["S", "4g", 0.1225, 0.8941, 0], ["S", "4g", 0.1818, 0.479, 0], ["S", "4g", 0.1869, 0.7117, 0], ["S", "4g", 0.412, 0.5752, 0], ["S", "4g", 0.4789, 0.101, 0]]}}, "values": {"formation_energy_eV_per_atom": -2.453, "energy_above_hull_meV_per_atom": 2, "cohesive_energy_eV_per_atom": 5.81, "band_gap_eV": 0.89, "gap_is_direct": true, "least_direct_gap_eV": 0.89, "density_g_per_cm3": 4.58, "volume_Å3_per_atom": 23.7, "magnetic_order": "none", "dimensions_of_bonding": 3, "is_polar": false, "nearest_neighbours_Å": {"Sc–S": 2.48, "La–S": 2.84}, "neighbours": {"La1": "8 S at 2.89 to 3.27 Å [1 more S at 3.90 Å]", "La2": "7 S at 2.84 to 3.00 Å and 3 La (1 at 3.94 and 2 at 4.01 Å)", "La3": "8 S at 2.93 to 3.09 Å", "Sc1 and Sc2": "6 S at 2.48 to 2.67 Å [ScS₆ octahedron, angles 81 to 99°]", "S1 and S4": "5 La at 2.88 to 3.16 Å", "S2": "1 Sc at 2.48 Å and 3 La (1 at 2.84 and 2 at 2.93 Å)", "S3": "1 Sc at 2.58 Å and 4 La (2 at 2.94 and 2 at 3.04 Å)", "S5 and S6": "2 Sc at 2.64 to 2.67 Å (98 to 99° apart) and 3 La at 2.97 to 3.27 Å"}, "shortest_distances_of_other_pairs_Å": {"La–Sc": 3.86}, "lowest_mixture_of_other_formulas": [{"formula": "La2S3", "space_group": "Pnma", "share_of_atoms": 0.5, "formation_energy_eV_per_atom": -2.517, "structure_is_from": "the Materials Project"}, {"formula": "LaScS3", "space_group": "Pnma", "share_of_atoms": 0.5, "formation_energy_eV_per_atom": -2.393, "structure_is_from": "the Materials Project"}], "energy_above_that_mixture_meV_per_atom": 2}, "notes_on_the_results": {"notes": ["Through its 8 S, La1 shares faces with 3 La, edges with 5 La and 3 Sc, and corners with 5 La and 2 Sc. Through its 7 S, La2 shares a face with 1 La, edges with 7 La and 2 Sc, and corners with 5 La and 1 Sc. Through its 8 S, La3 shares faces with 4 La, edges with 4 La and 2 Sc, and corners with 4 La and 2 Sc. Through its 6 S, Sc1 shares edges with 6 La and 2 Sc, and corners with 6 La. Through its 6 S, Sc2 shares edges with 8 La and 2 Sc, and corners with 4 La.", "Learned potentials relaxed some other structures of this formula and put them higher, and DFT didn't calculate them, so one may still be lower. The nearest is in space group P2_1/m, and is estimated to lie about 45 meV per atom higher.", "The relaxed crystal is itself among the listed phases, one built by analogy with a form of Gd₃ScS₆.", "No moments survive from a start with parallel spins.", "The band gap is direct, at Γ.", "At its size, the gap in r²SCAN is typically 20 to 40% too narrow, by our tests, and can be under half the real one."]}, "run_times": {"relaxation_and_ground_state": ["The learned potential PET-MAD, first guess at the structure, which DFT may not use (40 atoms): 11 s on 4 vCPUs (Intel Xeon).", "r²SCAN single point, 3 runs (40 atoms): from 19 s (60 k-points) to 22 s (48 k-points) on 16 vCPUs (AMD EPYC), summing to 62 s.", "r²SCAN relaxation (40 atoms, 24 k-points, 6 steps): 39 s on 16 vCPUs (Intel Xeon).", "r²SCAN single point with band energies, 2 runs (40 atoms, 28 k-points): 19 s (bands at 4 k-points) and 47 s (bands at 48 k-points) on 16 vCPUs (AMD EPYC).", "Together these used 45 vCPU-minutes."]}}